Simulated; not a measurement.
{"formula": "Ni3Te4", "space_group": "C2/m", "property": "band gap", "method": {"name": "HSE06, without phonons or spin–orbit coupling", "program": "dft", "known_error": "In our tests HSE06 closed several narrow gaps, of up to 0.3 eV, and an optical one of 0.75 eV. A zero can also be false where the real crystal has a lower symmetry."}, "notes": ["The calculation keeps the crystal's symmetry, so it could miss a gap that needs orbitals or charges to order, or atoms to pair."], "values": {"band_gap_eV": 0.0, "band_gap_with_spin_orbit_eV": null}, "structure": {"cell": {"a": 12.648, "b": 3.957, "c": 6.717, "beta": 121.93}, "sites": [["Ni", "2a", 0, 0, 0], ["Ni", "4i", 0.2531, 0, 0.2405], ["Te", "4i", 0.1239, 0, 0.7839], ["Te", "4i", 0.3693, 0, 0.706]], "relaxed_in": "r²SCAN", "starting_structure": "a calculated one from the Materials Project"}, "ground_state": {"method": "r²SCAN", "program": "dft", "energy_above_hull_meV_per_atom": 31, "band_gap_eV": 0.0, "band_gap_with_spin_orbit_eV": 0.0, "magnetic_order": "none"}, "notes_on_the_results": {"notes": ["HSE06 with spin–orbit coupling wasn't run, since so plain a metal would have no gap with it either.", "The remaining notes are on the crystal's structure and ground state.", "The crystal lies 31 meV per atom above another structure of this formula, one built by analogy with a form of Ni₃Se₄, in space group Fd-3m."]}, "run_times": {"this_property": ["HSE06 single point with band energies (7 atoms, 108 k-points, bands at 13 k-points): 1.8 min on 16 vCPUs (AMD EPYC).", "HSE06 single point (7 atoms, 108 k-points): 36 s on 16 vCPUs (AMD EPYC).", "Together these used 38 vCPU-minutes."]}}